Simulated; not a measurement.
{"formula": "Gd3O4Br", "space_group": "Cmcm", "property": "relaxed structure and formation energy", "method": {"name": "r²SCAN", "program": "dft", "known_error": "On oxides and halides in our tests, it missed measured formation enthalpies by 0.07 eV per atom and volumes by 1% on average. Its competing phases and elements may have used any of our builds. Put on one zero, their energies agreed within 0.13 meV per atom in nine of ten, but about one magnetic run in fifty ended in another state."}, "notes": ["A learned potential took the relaxation's first steps, and DFT finished it. No distortion of lower symmetry was looked for, except any that an order of spins or orbitals brings, so the crystal may be unstable against one.", "The hull is built from a list of measured and predicted phases of these elements, in the same method. Most of those were relaxed by a learned potential and then loosely by DFT, which in a few left the potential's cell as it was.", "A label such as Gd1 counts that element's sites, in the structure's order.", "Our list of phases has no other structure of this formula, so none was compared.", "The gap in r²SCAN is typically 20 to 30% too narrow, by our tests.", "r²SCAN can choose the wrong magnetic order, or give one to a crystal that really has none."], "values": {"formation_energy_eV_per_atom": -3.523, "energy_above_hull_meV_per_atom": 0, "cohesive_energy_eV_per_atom": 6.62, "band_gap_eV": 4.52, "gap_is_direct": true, "least_direct_gap_eV": 4.52, "density_g_per_cm3": 7.06, "volume_Å3_per_atom": 18.1, "magnetic_order": "antiferromagnetic", "kind_of_order_is_decided_in_this_method": true, "net_moment_μB_per_formula_unit": 0.0, "dimensions_of_bonding": 3, "is_polar": false, "nearest_neighbours_Å": {"Gd–O": 2.2, "Gd–Br": 3.24}, "neighbours": {"Gd1": "5 O (1 at 2.20, 2 at 2.24 and 2 at 2.31 Å)", "Gd2": "5 O at 2.24 to 2.34 Å and 2 Br at 3.24 Å [1 more Br at 3.97 Å]", "O1": "3 Gd (1 at 2.20 and 2 at 2.24 Å)", "O2": "4 Gd (2 at 2.24 and 2 at 2.27 Å)", "O3": "4 Gd (2 at 2.30, 1 at 2.31 and 1 at 2.34 Å)", "Br": "4 Gd at 3.24 Å"}, "shortest_distances_of_other_pairs_Å": {"Gd–Gd": 3.48}, "lowest_mixture_of_other_formulas": [{"formula": "Gd2O3", "space_group": "Ia-3", "share_of_atoms": 0.625, "formation_energy_eV_per_atom": -3.722, "structure_is_from": "the Materials Project"}, {"formula": "GdOBr", "space_group": "P4/nmm", "share_of_atoms": 0.375, "formation_energy_eV_per_atom": -3.176, "structure_is_from": "the Materials Project"}], "energy_above_that_mixture_meV_per_atom": -6}, "structure": {"cell": {"a": 4.108, "b": 11.934, "c": 11.815}, "sites": [["Gd", "4c", 0, 0.3807, 0.25], ["Gd", "8f", 0, 0.3168, 0.6025], ["O", "4c", 0, 0.5652, 0.25], ["O", "4c", 0, 0.8053, 0.25], ["O", "8f", 0, 0.2692, 0.09], ["Br", "4a", 0, 0, 0]], "relaxed_in": "r²SCAN", "before_relaxation": {"source": "a calculated one, made by putting other elements into a structure from the Materials Project or the Crystallography Open Database and relaxing it with the learned potential PET-OMat", "space_group": "Cmcm", "cell": {"a": 4.138, "b": 12, "c": 11.893}, "sites": [["Gd", "4c", 0, 0.3798, 0.25], ["Gd", "8f", 0, 0.3172, 0.6025], ["O", "4c", 0, 0.5645, 0.25], ["O", "4c", 0, 0.8051, 0.25], ["O", "8f", 0, 0.2689, 0.0898], ["Br", "4a", 0, 0, 0]]}}, "notes_on_the_results": {"notes": ["Through its 5 O, Gd1 shares edges with 4 Gd, and corners with 6 Gd (Gd–O–Gd 129 to 133°). Through its 5 O and 2 Br, Gd2 shares edges with 8 Gd, and corners with 4 Gd.", "The formation energy is relative to ferromagnetic hcp Gd, O₂ molecules and solid Br₂.", "The relaxed crystal is itself among the listed phases, one built by analogy with a form of Y₃O₄Br.", "The band gap is direct, at Γ."]}, "run_times": {"relaxation_and_ground_state": ["The learned potential PET-OMat, first guess at the structure, which DFT may not use (16 atoms): 9 s on 4 vCPUs (AMD EPYC).", "r²SCAN single point, 20 runs (spin-polarised): from 17 s (16 atoms, 40 k-points, light settings) to 56 s (32 atoms, 20 k-points, light settings) on 4 vCPUs (Intel Xeon), summing to 12 min.", "r²SCAN single point, 7 runs (spin-polarised): from 10 s (32 atoms, 24 k-points, light settings) to 46 s (16 atoms, 180 k-points) on 16 vCPUs (Intel Xeon), summing to 2.8 min.", "r²SCAN relaxation (16 atoms, 40 k-points, spin-polarised, 5 steps): 21 s on 16 vCPUs (Intel Xeon).", "r²SCAN single point with band energies, 2 runs (16 atoms, 180 k-points, spin-polarised): 42 s (bands at 4 k-points) and 55 s (bands at 56 k-points) on 16 vCPUs (Intel Xeon).", "Together these used 2.1 vCPU-hours."]}}